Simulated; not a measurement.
{"formula": "CaAg2V4O12", "space_group": "P4/nbm", "property": "Seebeck coefficient against doping and temperature", "of": {"carriers": "holes"}, "method": {"name": "Boltzmann equation at a constant relaxation time, on HSE06's bands with spin–orbit coupling, as our own script fitted them to its levels and r²SCAN's", "program": "The DFT code and BoltzTraP2 26.3.1", "known_error": "In our only tests with gaps over 1 eV in r²SCAN, on three oxides and TiCoSb, whose gaps reach 2.2 eV, it fell short of all 14 measured coefficients, typically by a third."}, "notes": ["BoltzTraP2 interpolated the bands from 41 k-points that symmetry leaves distinct, and misses further points near the edges by about 3 meV.", "Each mass is that of one parabolic band with as many holes and the same conductivity or Seebeck coefficient.", "The values without an axis are for grains of all orientations side by side.", "While one sign of carrier conducts, the coefficient depends on how the relaxation time changes with energy, and not on its length. The second set of values has scattering in proportion to the density of states, which in doped crystals missed measurements by more, nearly always falling short, and sometimes had the wrong sign.", "Doping only moves the Fermi level in the static crystal's bands, which is crude at 10²¹ per cm³. Phonon drag and polarons are left out, and whether the crystal can be so doped or so heated isn't calculated.", "The remaining notes are on the crystal's structure and ground state.", "r²SCAN puts Cu's and Ag's filled d levels too high, so such a compound's gap is typically 0.8 to 1.5 eV too narrow, and can close."], "caution": "Some of these results are doubtful; see the notes after them.", "values": {"net_doping_per_cm3": [1e+18, 1e+19, 1e+20, 1e+21], "seebeck_coefficient_microvolt_per_K": {"300 K": [662, 464, 273, 116], "600 K": [763, 565, 368, 176], "900 K": [798, 600, 402, 204]}, "seebeck_coefficient_with_scattering_by_density_of_states_microvolt_per_K": {"300 K": [568, 370, 177, 15], "600 K": [686, 488, 290, 104], "900 K": [744, 546, 348, 156]}, "seebeck_coefficient_by_axis_microvolt_per_K": {"a": {"300 K": [664, 467, 276, 120], "600 K": [764, 565, 368, 176], "900 K": [795, 596, 398, 199]}, "c": {"300 K": [658, 460, 270, 108], "600 K": [763, 565, 368, 178], "900 K": [804, 606, 407, 211]}}, "conductivity_over_relaxation_time_1e18_per_ohm_m_s": {"300 K": [0.0048, 0.047, 0.44, 2.8], "600 K": [0.0021, 0.021, 0.21, 1.7], "900 K": [0.0014, 0.014, 0.14, 1.2]}, "conductivity_over_relaxation_time_by_axis_1e18_per_ohm_m_s": {"a": {"300 K": [0.0045, 0.044, 0.41, 2.7], "600 K": [0.002, 0.02, 0.2, 1.7], "900 K": [0.0013, 0.013, 0.13, 1.2]}, "c": {"300 K": [0.0054, 0.054, 0.5, 3.1], "600 K": [0.0024, 0.023, 0.23, 1.9], "900 K": [0.0016, 0.016, 0.15, 1.4]}}, "fermi_level_below_the_valence_band_top_eV": {"300 K": [-0.14, -0.08, -0.02, 0.06], "600 K": [-0.36, -0.24, -0.12, 0.01], "900 K": [-0.59, -0.42, -0.24, -0.05]}, "conductivity_mass_in_electron_masses": {"300 K": [5.9, 6.0, 6.4, 10], "600 K": [13, 13, 14, 16], "900 K": [20, 20, 20, 23]}, "seebeck_mass_in_electron_masses": {"300 K": [3.7, 3.7, 3.8, 4.3], "600 K": [4.0, 4.0, 4.0, 3.9], "900 K": [3.5, 3.5, 3.5, 3.3]}, "highest_power_factor_over_relaxation_time_1e10_W_per_m_K2_s": {"300 K": 4.3, "600 K": 5.4, "900 K": 5.1}, "doping_at_that_power_factor_per_cm3": {"300 K": 4e+20, "600 K": 8e+20, "900 K": 1e+21}, "seebeck_coefficient_at_that_power_factor_microvolt_per_K": {"300 K": 168, "600 K": 192, "900 K": 204}, "gap_of_these_bands_eV": 3.09}, "structure": {"origin_choice": 2, "cell": {"a": 10.337, "c": 4.972}, "sites": [["Ag", "4e", 0, 0, 0], ["Ca", "2a", 0.25, 0.25, 0], ["V", "8l", 0.5267, 0.25, 0.5], ["O", "8m", 0.1299, 0.8701, 0.353], ["O", "16n", 0.0606, 0.1815, 0.2596]], "relaxed_in": "r²SCAN", "starting_structure": "a calculated one from the Materials Project"}, "ground_state": {"method": "r²SCAN", "program": "dft", "energy_above_hull_meV_per_atom": 0, "magnetic_order": "none"}, "notes_on_the_results": {"notes": ["The holes are so heavy that they may hop rather than move in bands, which the calculation assumes.", "The bands are r²SCAN's, corrected by a fit to HSE06's own levels at 35 k-points. Near the edges the fit misses a point that is left out of it by about 4 meV, on average.", "The bands have a gap of 3.09 eV, against a gap of 1.97 eV in r²SCAN with spin–orbit coupling.", "Within 0.3 eV of their top, the valence bands have maxima at Z (one valley), at Γ (one valley, 0.05 eV lower), at Γ (one valley, shared by 2 bands, 0.11 eV lower), at a point near k = (0, 0, 0.28) (2 valleys, 0.15 eV lower) and further off at other points. Here k is in the reciprocal axes of the conventional cell. Near the conduction band's bottom the fit misses one of HSE06's own levels by 25 meV. Valleys with a barrier of under 15 meV between them count as one.", "The highest power factor is sought among the dopings of 10¹⁷ to 10²¹ per cm³ that give the coefficient the carriers' own sign, and leave the Fermi level within 0.5 eV of the gap. At 900 K it is still rising at one of those limits."]}, "run_times": {"this_property": ["r²SCAN+SOC single point with band energies, 4 runs (38 atoms, 24 k-points): from 57 s (bands at 15 k-points) to 1.7 min (bands at 27 k-points) on 16 vCPUs (Intel Xeon), summing to 5.5 min.", "Gaussian-process model of a hybrid's correction to the bands, 3 runs: 2 s each on 4 vCPUs (AMD EPYC), summing to 6 s.", "HSE06+SOC single point with band energies, 5 runs (38 atoms, 8 k-points, bands at 6 k-points, light settings): 3.5 to 5.4 min each on 32 vCPUs (Intel Xeon), summing to 22 min.", "BoltzTraP2, band interpolation and Boltzmann transport (38 atoms, 25 bands, 41 irreducible k-points): 5 s on 4 vCPUs (AMD EPYC).", "BoltzTraP2, band interpolation and search for valleys (38 atoms, 25 bands, 41 irreducible k-points): 2 s on 4 vCPUs (AMD EPYC).", "Together these used 13 vCPU-hours."]}}